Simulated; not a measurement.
{"formula": "C10H15N3O4", "space_group": "Pc", "property": "spin–orbit splittings at the band edges", "method": {"name": "r²SCAN with spin–orbit coupling", "program": "dft", "known_error": "In our tests on 11 semiconductors with no atom heavier than tellurium, r²SCAN's split-off energies were typically 5% under the measured ones (in Carrier and Wei, arXiv:cond-mat/0403409), while its gaps are usually too narrow, and its spin splittings have had only one test against measurement (Sakano et al., arXiv:1205.3005)."}, "notes": ["The bands, and so the gap, were made self-consistent with spin–orbit coupling, with no atom moved.", "Coordinates of k are in the reciprocal axes of the conventional cell."], "caution": "The crystal's structure or ground state is in some doubt; see the notes after the results.", "structure": {"cell": {"a": 5.58, "b": 10.8, "c": 9.429, "beta": 102.55}, "sites": [["C", "2a", 0, 0.0105, 0], ["C", "2a", 0.0192, 0.3352, 0.7367], ["C", "2a", 0.0259, 0.1407, 0.991], ["C", "2a", 0.2082, 0.313, 0.8777], ["C", "2a", 0.4056, 0.351, 0.4532], ["C", "2a", 0.5479, 0.4167, 0.3563], ["C", "2a", 0.6977, 0.0391, 0.1429], ["C", "2a", 0.7164, 0.1679, 0.1331], ["C", "2a", 0.8369, 0.0391, 0.5735], ["C", "2a", 0.8758, 0.2181, 0.0566], ["H", "2a", 0.0759, 0.2864, 0.6481], ["H", "2a", 0.1101, 0.0487, 0.4463], ["H", "2a", 0.1585, 0.4892, 0.2027], ["H", "2a", 0.1806, 0.3752, 0.964], ["H", "2a", 0.208, 0.3545, 0.4094], ["H", "2a", 0.2845, 0.1242, 0.8702], ["H", "2a", 0.3937, 0.3292, 0.8617], ["H", "2a", 0.4499, 0.3899, 0.5626], ["H", "2a", 0.4602, 0.2535, 0.4599], ["H", "2a", 0.601, 0.2269, 0.1826], ["H", "2a", 0.8116, 0.1379, 0.5781], ["H", "2a", 0.8407, 0.2993, 0.7469], ["H", "2a", 0.8831, 0.3176, 0.0451], ["H", "2a", 0.8839, 0.4713, 0.5909], ["H", "2a", 0.896, 0.5109, 0.7697], ["O", "2a", 0.4178, 0.055, 0.2881], ["O", "2a", 0.4483, 0.4383, 0.2258], ["O", "2a", 0.5118, 0.1283, 0.7228], ["O", "2a", 0.7701, 0.4451, 0.4112], ["N", "2a", 0.1931, 0.1856, 0.9208], ["N", "2a", 0.5342, 0.0133, 0.7214], ["N", "2a", 0.988, 0.4676, 0.6973]], "relaxed_in": "r²SCAN+rVV10", "starting_structure": "a measured one from the Crystallography Open Database"}, "values": {"r²SCAN_gap_without_the_coupling_eV": 1.96, "r²SCAN_gap_with_the_coupling_eV": 1.96, "valence_top_at": "zone-boundary point k = (0, 0.5, 0)", "conduction_bottom_at": "zone-boundary point k = (0.5, 0.5, 0)", "valence_spin_splitting_meV": 0, "valence_spin_splitting_coefficient_α_eV_Å": "under 0.05", "conduction_spin_splitting_meV": 0, "conduction_spin_splitting_coefficient_α_eV_Å": "under 0.05"}, "ground_state": {"method": "r²SCAN+rVV10", "program": "dft", "energy_above_hull_meV_per_atom": 239, "magnetic_order": "none"}, "notes_on_the_results": {"notes": ["Without the coupling, neither edge is a threefold level that lies clear of the other bands, so no split-off energy is given.", "Spins at the valence edge: the band's two branches lie within 1 meV of each other. Near the zone-boundary point k = (0, 0.5, 0) they have no splitting that is linear in k, or one with a coefficient under 0.05 eV Å.", "Spins at the conduction edge: the band's two branches lie within 1 meV of each other. Near the zone-boundary point k = (0.5, 0.5, 0) they have no splitting that is linear in k, or one with a coefficient under 0.05 eV Å.", "The remaining notes are on the crystal's structure and ground state.", "Its volume ends 7% smaller than in the measured structure from which it began. The calculation leaves out thermal and zero-point expansion.", "In our tests on crystals of molecules, so narrow a gap in r²SCAN+rVV10 was typically 25 to 40% narrower than HSE06's, which may itself be too narrow."]}, "run_times": {"this_property": ["r²SCAN single point, 2 runs (64 atoms): 10 s (20 k-points) and 35 s (84 k-points) on 16 vCPUs.", "r²SCAN single point with band energies, 3 runs (64 atoms, 20 k-points): from 16 s (bands at 17 k-points) to 31 s (bands at 73 k-points) on 16 vCPUs (AMD EPYC), summing to 69 s.", "r²SCAN+SOC single point with band energies (64 atoms, 20 k-points, with a search for the band edges over many further k-points): 2.5 min on 16 vCPUs (AMD EPYC).", "Together these used 71 vCPU-minutes."]}}